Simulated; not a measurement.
{"formula": "La12Y3In", "space_group": "P4/mmm", "property": "magnetic ground state among collinear orders", "method": {"name": "r²SCAN", "program": "dft", "known_error": "On metals with no moment on V to Ni or in an f shell in our tests, it told rightly whether a magnet has a net moment or is an antiferromagnet in 4 of 7, gave moments to 7 of 18 that have no magnetic order, and made weak magnets' moments several times too large. Its competing phases and elements may have used any of our builds. Put on one zero, their energies agreed within 0.13 meV per atom in nine of ten, but about one magnetic run in fifty ended in another state."}, "notes": ["The moments are spins alone, and a site's is that within a sphere whose radius is about 0.4 of its atom's shortest bond.", "A label such as La2 counts that element's sites, in the structure's order.", "r²SCAN can give a metal moments that are too large, or that the real one lacks, and can choose the wrong order."], "caution": "Some of these results are doubtful; see the notes after them.", "values": {"magnetic_order": "antiferromagnetic", "kind_of_order_is_decided_in_this_method": true, "net_moment_μB_per_formula_unit": 0.0, "site_moments_μB": {"La2": [0.45, -0.45], "La3": [0.07, -0.07]}, "list_of_orders": [{"order": "the ground state's order (spins opposed in all of the La2–La2 pairs at 5.23 Å)", "energy_meV_per_magnetic_atom": -338}, {"order": "spins opposed in all of the La2–La5 pairs at 3.63 Å and none of the La2–La2 pairs at 5.23 Å", "energy_meV_per_magnetic_atom": -140}, {"order": "parallel spins", "energy_meV_per_magnetic_atom": -121}, {"order": "another order (0.4 μB on only 1/3 of the La and 0.5 μB on Y)", "energy_meV_per_magnetic_atom": 0}]}, "structure": {"cell": {"a": 5.263, "c": 21.1}, "sites": [["La", "1a", 0, 0, 0], ["La", "1b", 0, 0, 0.5], ["La", "2g", 0, 0, 0.2537], ["La", "4i", 0, 0.5, 0.1276], ["La", "4i", 0, 0.5, 0.3821], ["Y", "1c", 0.5, 0.5, 0], ["Y", "2h", 0.5, 0.5, 0.2535], ["In", "1d", 0.5, 0.5, 0.5]], "relaxed_in": "r²SCAN", "starting_structure": "a calculated one from the Alexandria database"}, "ground_state": {"method": "r²SCAN", "program": "dft", "energy_above_hull_meV_per_atom": 5}, "notes_on_the_results": {"notes": ["By their coarse meshes of k-points, the list's energies can be several meV off.", "Spins are opposed in all of the La2–La2 pairs at 5.26 Å and in none at 7.44 Å. The spins form alternating (111) layers, 3.7 Å apart.", "This is the lowest state found from 13 collinear starts. The list's distances and energies, per magnetic atom, are from rougher runs with fewer k-points, on the structure relaxed from parallel spins. With the two compared states relaxed and with the full k-points, this state lies 365 meV per magnetic atom below the state that parallel spins led to. Some spins of a parallel start turned over by themselves, so there is no relaxed parallel state to compare with. The list leaves out further states, from −105 up. The atoms that count as magnetic here are 1/12 of the La."]}}